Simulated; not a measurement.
{"formula": "MgO", "space_group": "Fm-3m", "property": "the gap in a hybrid whose share of exact exchange follows the crystal's screening", "method": {"name": "a dielectric-dependent hybrid, starting from the crystal as relaxed in r²SCAN", "program": "dft", "run_in": "DD-r²SCANH", "in_general": "DD-r²SCANH is r²SCAN with a share 1/ε∞ of exact exchange at every range. Elements beyond Ni bring spin–orbit coupling, except beside some lanthanides. Zero-point motion, narrowing wide gaps by up to 1 eV, is omitted. Allowing for both, over 39 solids (Riemelmoser et al., 2026, Nat. Commun. 17, 8323) its mean error was 0.1 eV for gaps under 4.5 eV and 0.4 above. HSE06 rivals it only below 2 eV. The DFT code gives the permittivity and the levels, and our own scripts find the band edges among them.", "caveats": ["This hybrid has no fitted number, but its authors chose r²SCAN as its base by agreement with measured band gaps, and this crystal may have been among those compared."]}, "notes": ["The DFT code calculated the crystal as relaxed in r²SCAN, with no atom moved, in the dielectric-dependent hybrid DD-r²SCANH, which here is r²SCAN with 33.4% exact exchange at every range.", "That share is the inverse of the electronic permittivity, which by perturbation theory in r²SCAN is 3.00."], "values": {"band_gap_by_DD-r²SCANH_in_eV": 8.63, "excess_of_the_least_direct_gap_over_the_band_gap_by_DD-r²SCANH_in_eV": 0, "electronic_permittivity_by_r²SCAN": 3.0}, "structure": {"cell": {"a": 4.204}, "sites": [["Mg", "4a", 0, 0, 0], ["O", "4b", 0.5, 0.5, 0.5]], "relaxed_in": "r²SCAN", "starting_structure": "a measured one from the Crystallography Open Database"}, "notes_on_the_results": {"notes": ["Band gap in DD-r²SCANH, without spin–orbit coupling: 8.63 eV, direct, at Γ."]}, "run_times": {"this_calculation": ["r²SCAN DFPT permittivity and Born charges with their ground state (2 atoms, 8×8×8 k-mesh, 8×8×8 k-mesh for the field's response in a reduced basis): 8 s on 4 vCPUs (Intel Xeon).", "r²SCAN-based global hybrid single point (2 atoms, 7×7×7 k-mesh): 2 s on 16 vCPUs (Intel Xeon).", "Together these used 64 vCPU-seconds."]}}